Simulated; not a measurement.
{"formula": "Pd2Pt3Ag", "space_group": "P-3m1", "property": "electric field gradients and quadrupole couplings", "method": {"name": "r²SCAN", "program": "dft", "known_error": "In our tests on 74 crystals, none a known magnet or with a U, 83 quadrupole couplings lay typically 10% from the measured ones, but small ones can be far off, and in four salts with nearly degenerate d orbitals Fe's Mössbauer splittings were mostly 1.6 to 3 times too large."}, "notes": ["Spin–orbit coupling is left out, which can move the gradients at and beside Pt. In our tests it moved some heavy elements' by next to nothing, and Bi's in Bi₂Se₃ by over half.", "The gradients are those of the magnetic state, whose order, uneven filling of the orbitals or slight distortion can give a site a gradient or an asymmetry that the structure's symmetry forbids."], "caution": "Some of these results are doubtful; see the notes after them.", "structure": {"cell": {"a": 2.767, "c": 13.944}, "sites": [["Pd", "2d", "1/3", "2/3", 0.1634], ["Pt", "1a", 0, 0, 0], ["Pt", "2d", "1/3", "2/3", 0.6715], ["Ag", "1b", 0, 0, 0.5]], "relaxed_in": "r²SCAN", "starting_structure": "a calculated one from the Open Quantum Materials Database"}, "values": {"sites": null}, "ground_state": {"method": "r²SCAN", "program": "dft", "energy_above_hull_meV_per_atom": 11, "magnetic_order": "ferromagnetic", "kind_of_order_is_decided_in_this_method": false}, "notes_on_the_results": {"notes": ["The gradients are for atoms at rest. Vzz is the tensor's principal value of largest size, in 10²¹ V/m², and η its asymmetry. A site's number counts its element's sites in the structure's order. None is given as a value, since a gradient at Pt didn't settle.", "The gradient at Pt1 didn't settle, since its Vzz of about +0.37 changes by 0.44 on a coarser mesh of k-points.", "At Pt2, Vzz = −2.57 along c and η = 0.", "By Löwdin's projections, Pt2's d orbitals hold 9.02 electrons, and dxy + dx²−y² − (dxz + dyz)/2 − dz² is −0.25, with z along the axis of Vzz. These counts move charge from anions to cations, so they compare only between sites with like neighbours, and to about 0.03 electron. A positive imbalance makes Vzz more positive, but uneven p orbitals, which aren't counted, often outweigh it.", "Vzz at other sites: Pd −0.35, Ag −4.25.", "At another element's site that isn't called unsure, a coarser mesh of k-points may change the gradient by up to a quarter, or by 0.04 × 10²¹ V/m² where it is small.", "The remaining notes are on the crystal's structure and ground state.", "The magnetic order is undecided, since the lowest states are too close to rank with confidence. DFT often gives a metal weak moments that the real one lacks, so this one's may not be real.", "The moments vanish in a run with spin–orbit coupling, so the magnetic order that is given may exist only without it."]}, "run_times": {"this_property": ["r²SCAN single point with electric field gradients, 2 runs (6 atoms, spin-polarised, 800 eV cutoff): 48 s (2,304 k-points) and 85 s (4,500 k-points) on 16 vCPUs (AMD EPYC).", "r²SCAN single point (6 atoms, 1,296 k-points, spin-polarised): 76 s on 4 vCPUs (AMD EPYC).", "Together these used 41 vCPU-minutes."]}}